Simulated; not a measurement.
{"formula": "PdInSn3", "space_group": "C2/m", "property": "Mössbauer parameters", "of": {"nucleus": "119Sn"}, "method": {"name": "r²SCAN", "program": "dft", "known_error": "In our tests its isomer shifts missed 27 measured ones by 0.12 mm/s on average, and its splittings were typically a quarter off, and too large for tin(II)."}, "notes": ["The parameters are for atoms at rest. Velocities are for the γ ray of 23.87 keV. The splitting has the sign of eQVzz, for the excited level's tabulated quadrupole moment Q of −132 mb (Stone, IAEA, INDC(NDS)-0833, 2021). A site's number counts its element's sites in the structure's order.", "The isomer shift is against CaSnO₃ or SnO₂, from the density at the nucleus by a straight line that is fitted to the measured shifts of 27 sites. How well it ranks similar crystals hasn't been tested.", "Spin–orbit coupling is left out, which can move the gradients at and beside In and Sn. In our tests it moved some heavy elements' by next to nothing, and Bi's in Bi₂Se₃ by over half.", "Where the asymmetry is near 1, the signs and Vzz's axis say little.", "The remaining notes are on the crystal's structure and ground state.", "r²SCAN puts grey tin, the reference for Sn, about 0.1 eV per atom too far below white tin, the metal (against the real difference in Mehl et al., arXiv:2010.07168). So a metal's formation energy can be about 0.1 eV too high for each Sn atom, as our fit to measured intermetallics also finds, with a wide scatter. That changes its energy above the hull only where elemental Sn is a competing phase."], "values": {"sites": {"Sn1": {"isomer_shift_mm_per_s": 2.62, "quadrupole_splitting_mm_per_s": 0.77, "Vzz_1e21_V_per_m2": -8.55, "asymmetry": 0.71, "Vzz_axis": "towards a neighbouring Pd"}, "Sn2": {"isomer_shift_mm_per_s": 2.5, "quadrupole_splitting_mm_per_s": 0.89, "Vzz_1e21_V_per_m2": -9.56, "asymmetry": 0.87, "Vzz_axis": "towards a neighbouring Pd"}}, "mean_isomer_shift_mm_per_s": 2.54}, "structure": {"cell": {"a": 10.745, "b": 8.63, "c": 6.594, "beta": 126.35}, "sites": [["Pd", "4i", 0.2422, 0, 0.371], ["In", "4i", 0.451, 0, 0.2331], ["Sn", "4i", 0.0657, 0, 0.833], ["Sn", "8j", 0.2252, 0.3044, 0.2498]], "relaxed_in": "r²SCAN", "starting_structure": "a calculated one from the Alexandria database"}, "ground_state": {"method": "r²SCAN", "program": "dft", "energy_above_hull_meV_per_atom": 143, "magnetic_order": "none"}, "notes_on_the_results": {"notes": ["By Löwdin's projections, Sn1's valence shell holds 1.61 s and 2.36 p electrons, of which the p orbital along the axis of Vzz holds 0.83 electrons, and the two across it 0.77 each on average; Sn2's valence shell holds 1.55 s and 2.41 p electrons, of which the p orbital along the axis of Vzz holds 0.85 electrons, and the two across it 0.78 each on average. These counts move charge from anions to cations, so they compare only between sites with like neighbours, and to about 0.03 electron. In our tests an imbalance of under 0.2 electron followed the gradient poorly. In a few test crystals an s electron was worth about +3.6 mm/s of shift, and a p electron −0.4."]}, "run_times": {"this_property": ["r²SCAN single point with electric field gradients, 2 runs (10 atoms): 20 s (810 k-points) and 26 s (1,600 k-points) on 16 vCPUs (AMD EPYC).", "r²SCAN single point (10 atoms, 360 k-points): 16 s on 16 vCPUs (AMD EPYC).", "Together these used 17 vCPU-minutes."]}}